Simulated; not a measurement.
{"formula": "Sr2CaTi3O9", "space_group": "P1", "property": "electric field gradients and quadrupole couplings", "method": {"name": "r²SCAN", "program": "dft", "known_error": "In our tests on 74 crystals, 83 quadrupole couplings of various elements lay typically 10% from the measured ones, and within 25% four times in five, though small ones can be far off."}, "notes": ["The gradients are for atoms at rest. Vzz is the tensor's principal value of largest size. A coupling is the size of eQVzz/h, for the isotope's tabulated quadrupole moment Q (Stone, IAEA, INDC(NDS)-0833, 2021). A site's number counts its element's sites in the structure's order.", "The remaining notes are on the crystal's structure and ground state.", "The gap in r²SCAN is typically 20 to 30% too narrow, by our tests."], "caution": "Some of these results are doubtful; see the notes after them.", "values": {"sites": {"Sr1": {"Vzz_1e21_V_per_m2": -2.41, "asymmetry": 0.48, "isotope": "87Sr", "quadrupole_coupling_size_MHz": 17.7, "highest_NQR_line_MHz": 2.9}, "Sr2": {"Vzz_1e21_V_per_m2": -2.79, "asymmetry": 0.62, "isotope": "87Sr", "quadrupole_coupling_size_MHz": 20.6, "highest_NQR_line_MHz": 3.32}, "Sr3": {"Vzz_1e21_V_per_m2": -4.18, "asymmetry": 0.55, "isotope": "87Sr", "quadrupole_coupling_size_MHz": 30.8, "highest_NQR_line_MHz": 5.0}, "Sr4": {"Vzz_1e21_V_per_m2": -4.38, "asymmetry": 0.69, "isotope": "87Sr", "quadrupole_coupling_size_MHz": 32.3, "highest_NQR_line_MHz": 5.17}, "Sr5": {"Vzz_1e21_V_per_m2": -4.59, "asymmetry": 0.63, "isotope": "87Sr", "quadrupole_coupling_size_MHz": 33.9, "highest_NQR_line_MHz": 5.46}, "Sr6": {"Vzz_1e21_V_per_m2": -2.01, "asymmetry": 0.38, "isotope": "87Sr", "quadrupole_coupling_size_MHz": 14.8, "highest_NQR_line_MHz": 2.44}, "Sr7": {"Vzz_1e21_V_per_m2": -1.95, "asymmetry": 0.2, "isotope": "87Sr", "quadrupole_coupling_size_MHz": 14.4, "highest_NQR_line_MHz": 2.39}, "Sr8": {"Vzz_1e21_V_per_m2": -2.72, "asymmetry": 0.73, "isotope": "87Sr", "quadrupole_coupling_size_MHz": 20.1, "highest_NQR_line_MHz": 3.19}, "Ca1": {"Vzz_1e21_V_per_m2": -0.98, "asymmetry": 0.43, "isotope": "43Ca", "quadrupole_coupling_size_MHz": 0.968, "highest_NQR_line_MHz": 0.203}, "Ca2": {"Vzz_1e21_V_per_m2": -1.7, "asymmetry": 0.26, "isotope": "43Ca", "quadrupole_coupling_size_MHz": 1.68, "highest_NQR_line_MHz": 0.357}, "Ca3": {"Vzz_1e21_V_per_m2": -1.48, "asymmetry": 0.25, "isotope": "43Ca", "quadrupole_coupling_size_MHz": 1.46, "highest_NQR_line_MHz": 0.312}, "Ca4": {"Vzz_1e21_V_per_m2": -1.48, "asymmetry": 0.1, "isotope": "43Ca", "quadrupole_coupling_size_MHz": 1.46, "highest_NQR_line_MHz": 0.312}, "Ti1": {"Vzz_1e21_V_per_m2": 0.53, "asymmetry": 0.88, "Vzz_axis": "at 26° to its shortest bond (to O)", "isotope": "49Ti", "quadrupole_coupling_size_MHz": 3.17, "highest_NQR_line_MHz": 0.622}, "Ti2": {"Vzz_1e21_V_per_m2": -0.64, "asymmetry": 0.73, "Vzz_axis": "at 69° to its shortest bond (to O)", "isotope": "49Ti", "quadrupole_coupling_size_MHz": 3.82, "highest_NQR_line_MHz": 0.772}, "Ti3": {"Vzz_1e21_V_per_m2": 0.73, "asymmetry": 0.41, "Vzz_axis": "at 41° to its shortest bond (to O)", "isotope": "49Ti", "quadrupole_coupling_size_MHz": 4.37, "highest_NQR_line_MHz": 0.919}, "Ti4": {"Vzz_1e21_V_per_m2": 0.8, "asymmetry": 0.57, "Vzz_axis": "at 34° to its shortest bond (to O)", "isotope": "49Ti", "quadrupole_coupling_size_MHz": 4.79, "highest_NQR_line_MHz": 0.992}, "Ti5": {"Vzz_1e21_V_per_m2": 0.71, "asymmetry": 0.12, "Vzz_axis": "at 53° to its shortest bond (to O)", "isotope": "49Ti", "quadrupole_coupling_size_MHz": 4.26, "highest_NQR_line_MHz": 0.91}, "Ti6": {"Vzz_1e21_V_per_m2": -0.67, "asymmetry": 0.83, "Vzz_axis": "at 86° to its shortest bond (to O)", "isotope": "49Ti", "quadrupole_coupling_size_MHz": 4.0, "highest_NQR_line_MHz": 0.794}, "Ti7": {"Vzz_1e21_V_per_m2": -0.64, "asymmetry": 0.31, "Vzz_axis": "at 82° to its shortest bond (to O)", "isotope": "49Ti", "quadrupole_coupling_size_MHz": 3.85, "highest_NQR_line_MHz": 0.817}, "Ti8": {"Vzz_1e21_V_per_m2": 0.8, "asymmetry": 0.9, "Vzz_axis": "towards a neighbouring O", "isotope": "49Ti", "quadrupole_coupling_size_MHz": 4.75, "highest_NQR_line_MHz": 0.93}, "Ti9": {"Vzz_1e21_V_per_m2": 0.77, "asymmetry": 0.27, "Vzz_axis": "at 60° to its shortest bond (to O)", "isotope": "49Ti", "quadrupole_coupling_size_MHz": 4.58, "highest_NQR_line_MHz": 0.975}, "Ti10": {"Vzz_1e21_V_per_m2": -0.92, "asymmetry": 0.08, "Vzz_axis": "at 83° to its shortest bond (to O)", "isotope": "49Ti", "quadrupole_coupling_size_MHz": 5.52, "highest_NQR_line_MHz": 1.18}, "Ti11": {"Vzz_1e21_V_per_m2": 0.92, "asymmetry": 0.62, "Vzz_axis": "at 14° to its shortest bond (to O)", "isotope": "49Ti", "quadrupole_coupling_size_MHz": 5.48, "highest_NQR_line_MHz": 1.13}, "Ti12": {"Vzz_1e21_V_per_m2": 0.87, "asymmetry": 0.68, "Vzz_axis": "at 19° to its shortest bond (to O)", "isotope": "49Ti", "quadrupole_coupling_size_MHz": 5.19, "highest_NQR_line_MHz": 1.06}, "O1": {"Vzz_1e21_V_per_m2": 1.8, "asymmetry": 0.91, "isotope": "17O", "quadrupole_coupling_size_MHz": 1.11, "highest_NQR_line_MHz": 0.299}, "O2": {"Vzz_1e21_V_per_m2": 1.82, "asymmetry": 0.87, "isotope": "17O", "quadrupole_coupling_size_MHz": 1.13, "highest_NQR_line_MHz": 0.305}, "O3": {"Vzz_1e21_V_per_m2": 1.85, "asymmetry": 0.5, "isotope": "17O", "quadrupole_coupling_size_MHz": 1.14, "highest_NQR_line_MHz": 0.328}, "O4": {"Vzz_1e21_V_per_m2": 1.8, "asymmetry": 0.54, "isotope": "17O", "quadrupole_coupling_size_MHz": 1.11, "highest_NQR_line_MHz": 0.318}, "O5": {"Vzz_1e21_V_per_m2": 1.91, "asymmetry": 0.6, "isotope": "17O", "quadrupole_coupling_size_MHz": 1.18, "highest_NQR_line_MHz": 0.335}, "O6": {"Vzz_1e21_V_per_m2": 1.88, "asymmetry": 0.64, "isotope": "17O", "quadrupole_coupling_size_MHz": 1.16, "highest_NQR_line_MHz": 0.327}, "O7": {"Vzz_1e21_V_per_m2": 1.56, "asymmetry": 0.67, "isotope": "17O", "quadrupole_coupling_size_MHz": 0.964, "highest_NQR_line_MHz": 0.269}, "O8": {"Vzz_1e21_V_per_m2": 1.57, "asymmetry": 0.63, "isotope": "17O", "quadrupole_coupling_size_MHz": 0.974, "highest_NQR_line_MHz": 0.274}, "O9": {"Vzz_1e21_V_per_m2": 1.57, "asymmetry": 0.67, "isotope": "17O", "quadrupole_coupling_size_MHz": 0.972, "highest_NQR_line_MHz": 0.272}, "O10": {"Vzz_1e21_V_per_m2": 1.59, "asymmetry": 0.62, "isotope": "17O", "quadrupole_coupling_size_MHz": 0.985, "highest_NQR_line_MHz": 0.277}, "O11": {"Vzz_1e21_V_per_m2": -1.78, "asymmetry": 0.9, "isotope": "17O", "quadrupole_coupling_size_MHz": 1.1, "highest_NQR_line_MHz": 0.296}, "O12": {"Vzz_1e21_V_per_m2": -1.81, "asymmetry": 0.86, "isotope": "17O", "quadrupole_coupling_size_MHz": 1.12, "highest_NQR_line_MHz": 0.303}, "O13": {"Vzz_1e21_V_per_m2": 1.9, "asymmetry": 0.44, "isotope": "17O", "quadrupole_coupling_size_MHz": 1.17, "highest_NQR_line_MHz": 0.34}, "O14": {"Vzz_1e21_V_per_m2": 2.02, "asymmetry": 0.4, "isotope": "17O", "quadrupole_coupling_size_MHz": 1.25, "highest_NQR_line_MHz": 0.365}, "O15": {"Vzz_1e21_V_per_m2": 2.09, "asymmetry": 0.35, "isotope": "17O", "quadrupole_coupling_size_MHz": 1.29, "highest_NQR_line_MHz": 0.379}, "O16": {"Vzz_1e21_V_per_m2": 1.97, "asymmetry": 0.36, "isotope": "17O", "quadrupole_coupling_size_MHz": 1.22, "highest_NQR_line_MHz": 0.357}, "O17": {"Vzz_1e21_V_per_m2": 2.0, "asymmetry": 0.49, "isotope": "17O", "quadrupole_coupling_size_MHz": 1.24, "highest_NQR_line_MHz": 0.356}, "O18": {"Vzz_1e21_V_per_m2": 2.07, "asymmetry": 0.38, "isotope": "17O", "quadrupole_coupling_size_MHz": 1.28, "highest_NQR_line_MHz": 0.375}, "O19": {"Vzz_1e21_V_per_m2": 1.21, "asymmetry": 0.58, "isotope": "17O", "quadrupole_coupling_size_MHz": 0.747, "highest_NQR_line_MHz": 0.212}, "O20": {"Vzz_1e21_V_per_m2": 1.23, "asymmetry": 0.57, "isotope": "17O", "quadrupole_coupling_size_MHz": 0.759, "highest_NQR_line_MHz": 0.216}, "O21": {"Vzz_1e21_V_per_m2": 1.29, "asymmetry": 0.43, "isotope": "17O", "quadrupole_coupling_size_MHz": 0.8, "highest_NQR_line_MHz": 0.232}, "O22": {"Vzz_1e21_V_per_m2": 1.25, "asymmetry": 0.38, "isotope": "17O", "quadrupole_coupling_size_MHz": 0.776, "highest_NQR_line_MHz": 0.227}, "O23": {"Vzz_1e21_V_per_m2": 1.31, "asymmetry": 0.27, "isotope": "17O", "quadrupole_coupling_size_MHz": 0.812, "highest_NQR_line_MHz": 0.24}, "O24": {"Vzz_1e21_V_per_m2": 1.29, "asymmetry": 0.28, "isotope": "17O", "quadrupole_coupling_size_MHz": 0.795, "highest_NQR_line_MHz": 0.235}, "O25": {"Vzz_1e21_V_per_m2": 1.63, "asymmetry": 0.28, "isotope": "17O", "quadrupole_coupling_size_MHz": 1.01, "highest_NQR_line_MHz": 0.299}, "O26": {"Vzz_1e21_V_per_m2": 1.61, "asymmetry": 0.29, "isotope": "17O", "quadrupole_coupling_size_MHz": 0.998, "highest_NQR_line_MHz": 0.295}, "O27": {"Vzz_1e21_V_per_m2": 1.57, "asymmetry": 0.38, "isotope": "17O", "quadrupole_coupling_size_MHz": 0.974, "highest_NQR_line_MHz": 0.284}, "O28": {"Vzz_1e21_V_per_m2": 1.58, "asymmetry": 0.37, "isotope": "17O", "quadrupole_coupling_size_MHz": 0.976, "highest_NQR_line_MHz": 0.285}, "O29": {"Vzz_1e21_V_per_m2": 1.36, "asymmetry": 0.39, "isotope": "17O", "quadrupole_coupling_size_MHz": 0.842, "highest_NQR_line_MHz": 0.246}, "O30": {"Vzz_1e21_V_per_m2": 1.39, "asymmetry": 0.33, "isotope": "17O", "quadrupole_coupling_size_MHz": 0.859, "highest_NQR_line_MHz": 0.252}, "O31": {"Vzz_1e21_V_per_m2": 2.03, "asymmetry": 0.49, "isotope": "17O", "quadrupole_coupling_size_MHz": 1.26, "highest_NQR_line_MHz": 0.361}, "O32": {"Vzz_1e21_V_per_m2": 1.99, "asymmetry": 0.46, "isotope": "17O", "quadrupole_coupling_size_MHz": 1.23, "highest_NQR_line_MHz": 0.356}, "O33": {"Vzz_1e21_V_per_m2": 1.92, "asymmetry": 0.45, "isotope": "17O", "quadrupole_coupling_size_MHz": 1.19, "highest_NQR_line_MHz": 0.344}, "O34": {"Vzz_1e21_V_per_m2": 1.52, "asymmetry": 0.28, "isotope": "17O", "quadrupole_coupling_size_MHz": 0.939, "highest_NQR_line_MHz": 0.277}, "O35": {"Vzz_1e21_V_per_m2": 1.62, "asymmetry": 0.11, "isotope": "17O", "quadrupole_coupling_size_MHz": 1.01, "highest_NQR_line_MHz": 0.301}, "O36": {"Vzz_1e21_V_per_m2": 1.61, "asymmetry": 0.62, "isotope": "17O", "quadrupole_coupling_size_MHz": 0.994, "highest_NQR_line_MHz": 0.28}}}, "structure": {"cell": {"a": 5.504, "b": 9.497, "c": 13.463, "alpha": 89.61, "beta": 89.86, "gamma": 89.89}, "sites": [["Sr", "1a", 0, 0, 0], ["Sr", "1a", 0, 0.6653, 0.6675], ["Sr", "1a", 0.4987, 0.168, 0.169], ["Sr", "1a", 0.4994, 0.5019, 0.5006], ["Sr", "1a", 0.4984, 0.8313, 0.8352], ["Sr", "1a", 0.994, 0.673, 0.1739], ["Sr", "1a", 0.9946, 0.006, 0.5075], ["Sr", "1a", 0.9987, 0.3331, 0.3344], ["Ca", "1a", -0.0064, 0.3467, 0.8478], ["Ca", "1a", 0.4999, 0.5125, 0.0134], ["Ca", "1a", 0.5013, 0.8457, 0.3468], ["Ca", "1a", 0.5044, 0.1796, 0.6811], ["Ti", "1a", 0.0014, 0.0037, 0.2565], ["Ti", "1a", 0.0015, 0.6723, 0.4226], ["Ti", "1a", 0.0044, 0.0088, 0.7556], ["Ti", "1a", 0.0047, 0.3362, 0.592], ["Ti", "1a", 0.4955, 0.1763, 0.9212], ["Ti", "1a", 0.4966, 0.5076, 0.2557], ["Ti", "1a", 0.4969, 0.838, 0.0908], ["Ti", "1a", 0.4964, 0.1713, 0.4254], ["Ti", "1a", 0.496, 0.5009, 0.7584], ["Ti", "1a", 0.497, 0.841, 0.5904], ["Ti", "1a", 1.0004, 0.339, 0.0879], ["Ti", "1a", 1.0003, 0.6702, 0.9226], ["O", "1a", 0.2206, 0.2331, 0.9974], ["O", "1a", 0.2212, 0.5854, 0.8218], ["O", "1a", 0.2249, 0.5659, 0.3335], ["O", "1a", 0.2252, 0.9209, 0.1555], ["O", "1a", 0.2238, 0.2538, 0.4881], ["O", "1a", 0.2251, 0.8969, 0.6666], ["O", "1a", 0.2583, 0.0933, 0.3207], ["O", "1a", 0.2587, 0.7292, 0.5033], ["O", "1a", 0.2566, 0.3959, 0.1695], ["O", "1a", 0.2569, 0.7596, 0.9877], ["O", "1a", 0.2672, 0.0577, 0.8356], ["O", "1a", 0.268, 0.4257, 0.6517], ["O", "1a", 0.4284, 0.3245, 0.8258], ["O", "1a", 0.4529, 0.6593, 0.1601], ["O", "1a", 0.4547, 0.9919, 0.4933], ["O", "1a", 0.5373, 0.0055, 0.0043], ["O", "1a", 0.5356, 0.3372, 0.3379], ["O", "1a", 0.5386, 0.6683, 0.6723], ["O", "1a", 0.7182, 0.2842, -0.0061], ["O", "1a", 0.7187, 0.5627, 0.8547], ["O", "1a", 0.7203, 0.6119, 0.3306], ["O", "1a", 0.7198, 0.9017, 0.1857], ["O", "1a", 0.7187, 0.2365, 0.5206], ["O", "1a", 0.7191, 0.9468, 0.6652], ["O", "1a", 0.7566, 0.4339, 0.1648], ["O", "1a", 0.7565, 0.7407, 0.0117], ["O", "1a", 0.7588, 0.0757, 0.3451], ["O", "1a", 0.7583, 0.7672, 0.4993], ["O", "1a", 0.77, 0.1126, 0.8315], ["O", "1a", 0.7705, 0.4021, 0.687], ["O", "1a", 0.9554, 0.4974, 0.5005], ["O", "1a", 0.9535, 0.8312, 0.832], ["O", "1a", 0.9556, 0.1635, 0.1632], ["O", "1a", 1.0526, 0.5004, 0.0011], ["O", "1a", 1.0504, 0.835, 0.336], ["O", "1a", 1.0608, 0.1651, 0.6669]], "relaxed_in": "r²SCAN", "starting_structure": "a calculated one from the Alexandria database"}, "ground_state": {"method": "r²SCAN", "program": "dft", "energy_above_hull_meV_per_atom": 12, "magnetic_order": "none"}, "notes_on_the_results": {"notes": ["Where the asymmetry is near 1, Vzz's sign and axis say little.", "The remaining notes are on the crystal's structure and ground state.", "The crystal's relaxation moved far from the starting structure."]}, "run_times": {"this_property": ["r²SCAN single point with electric field gradients (60 atoms, 60 k-points): 90 s on 16 vCPUs (Intel Xeon)."]}}